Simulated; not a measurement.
{"formula": "LaTiNbO6", "space_group": "Pna2_1", "property": "orbital make-up of the electronic states", "method": {"name": "r²SCAN, with Löwdin's projections of the states", "program": "our DFT code", "known_error": "In our tests on 61 crystals, our DFT code and VASP agreed within 0.05 eV on a centre and 1 point on a share nine times in ten, but another choice of orbitals often changes a share by 10 to 60% of itself, and typically moves a centre by 0.1 eV, or by 0.3 for an early metal's d and 0.7 for a metal's p."}, "notes": ["Our DFT code projects the states on free atoms' orbitals, made orthogonal by Löwdin's method, and our own script averages over energy, so counts and shares are approximate.", "A shell's centre is the mean energy of the middle 80% of its filled states, over all its element's atoms, and its marks are the means around their 10% and 90% points. Its count includes its share of the bonds, so a formally empty shell has one too.", "What a shell has below the lowest energy that is counted, as in the 2s bands of N, O and F, is left out, so its count can be short.", "Energies are from the valence-band top, and states are counted down to −12 eV. A shell may have gaps between its marks, so its centre is a mean and needn't be a level. Weight in a distant band can pull a mark far out, and the centre too.", "The shares of the highest filled and the lowest empty state are means over any states that are degenerate with them. Those within 0.3 eV can differ, since a flatter band nearby can outweigh that state.", "The rest of the states lies in shells that aren't named, such as most elements' outer s, or in no orbital, as between the atoms. Most metals' empty p shells aren't projected on, so their neighbours' counts and shares take in part of that weight.", "The d shell of La is wide enough to take in part of the neighbours' states, so its weight in the filled states can be too high.", "The f shell of La is empty in the free atom, so its count is mixed in from other states, and its weight in the filled states depends much on the projection.", "The remaining notes are on the crystal's structure and ground state.", "In a wide-gap oxide of Ti, V, Nb, Ta, Mo or W, the gap in r²SCAN is typically 0 to 15% below the measured edge of absorption, by our tests."], "structure": {"cell": {"a": 10.986, "b": 5.453, "c": 7.567}, "sites": [["La", "4a", 0.0407, 0.0421, 0], ["Ti", "4a", 0.141, 0.5328, 0.2619], ["Nb", "4a", 0.1476, 0.5346, 0.7484], ["O", "4a", 0.0267, 0.2734, 0.7136], ["O", "4a", 0.0275, 0.2716, 0.2847], ["O", "4a", 0.1244, 0.6482, 0.4966], ["O", "4a", 0.1442, 0.4599, -0.0014], ["O", "4a", 0.2091, 0.8662, 0.194], ["O", "4a", 0.212, 0.8715, 0.8015]], "relaxed_in": "r²SCAN", "starting_structure": "a calculated one from the Materials Project"}, "values": {"filled_shells": {"La 5d": {"electrons_per_atom": 1.1, "centre_eV": -2.59, "lower_mark_eV": -4.1, "upper_mark_eV": -0.8}, "La 4f": {"electrons_per_atom": 0.2, "centre_eV": -1.54, "lower_mark_eV": -3.4, "upper_mark_eV": -0.3}, "Ti 3d": {"electrons_per_atom": 1.9, "centre_eV": -2.8, "lower_mark_eV": -4.1, "upper_mark_eV": -1.0}, "Nb 4d": {"electrons_per_atom": 2.5, "centre_eV": -3.37, "lower_mark_eV": -4.3, "upper_mark_eV": -1.4}, "O 2p": {"electrons_per_atom": 4.8, "centre_eV": -1.94, "lower_mark_eV": -3.9, "upper_mark_eV": -0.3}}, "shares_within_0.3_eV_of_the_valence_band_top_percent": {"O 2p": 94, "Ti 3d": 1, "La 5d": 1, "Nb 4d": 1, "La 4f": 1, "the rest": 2}, "shares_within_0.3_eV_of_the_conduction_band_bottom_percent": {"Ti 3d": 55, "Nb 4d": 32, "O 2p": 8, "La 4f": 2, "La 5d": 1, "the rest": 1}, "shares_of_the_highest_filled_state_percent": {"O 2p": 95, "Ti 3d": 1, "La 5d": 1, "Nb 4d": 1, "La 4f": 1, "the rest": 2}, "shares_of_the_lowest_empty_state_percent": {"Ti 3d": 54, "Nb 4d": 34, "O 2p": 8, "La 4f": 2, "La 5d": 1, "the rest": 1}}, "ground_state": {"method": "r²SCAN", "program": "our DFT code", "energy_above_hull_meV_per_atom": 0, "magnetic_order": "none"}, "run_times": {"this_property": ["Our DFT code, r²SCAN single point with density of states (36 atoms, 60 k-points, 400-point k-mesh for the density of states): 2.2 min on 16 vCPUs (Intel Xeon)."]}}